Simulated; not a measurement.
{"formula": "Rb2GaNpBr6", "space_group": "P2_1/c", "property": "Bader charges", "method": {"name": "r²SCAN+U (U = 1 eV on Np), with Bader's analysis of the density", "program": "our DFT code", "known_error": "In our tests on over 100 crystals, our DFT code's and VASP's mean charges of an element differed by 0.01 e in the median, and by about 0.3 e at most, in perchlorates, where our DFT code's match a calculation with all the electrons."}, "notes": ["A Bader charge is not an oxidation state: in a salt it's usually smaller, and in an alloy it also counts how the atoms share the space.", "Our own script averages the atoms' charges, and gives any maximum of the density on a bond between two like atoms of a non-metal or metalloid to those atoms.", "The values leave out spin–orbit coupling.", "The remaining notes are on the crystal's structure and ground state.", "The ground state's moments on neptunium are the spins alone, without the orbital moments that spin–orbit coupling brings. The real moments on neptunium, and their order, may be quite different, or they may vanish.", "r²SCAN+U can choose the wrong magnetic order, or give one to a crystal that really has none."], "caution": "The crystal's structure or ground state is in some doubt; see the notes after the results.", "values": {"mean_charges_e": {"Rb": 0.87, "Ga": 0.7, "Np": 1.98, "Br": -0.74}, "mean_basin_volumes_Å3": {"Rb": 30.2, "Ga": 24.5, "Np": 22.1, "Br": 43.8}}, "structure": {"cell": {"a": 7.813, "b": 8.479, "c": 13.677, "beta": 123.57}, "sites": [["Rb", "4e", 0.2182, 0.0819, 0.7501], ["Ga", "2a", 0, 0, 0], ["Np", "2d", 0.5, 0, 0.5], ["Br", "4e", 0.1451, 0.1851, 0.4479], ["Br", "4e", 0.2707, 0.7068, 0.4485], ["Br", "4e", 0.3638, 0.0325, 0.2562]], "relaxed_in": "r²SCAN+U (U = 1 eV on Np)", "starting_structure": "a calculated one from the Alexandria database"}, "ground_state": {"method": "r²SCAN+U", "program": "our DFT code", "energy_above_hull_meV_per_atom": 64, "magnetic_order": "ferromagnetic", "kind_of_order_is_decided_in_this_method": false}, "notes_on_the_results": {"notes": ["The remaining notes are on the crystal's structure and ground state.", "The magnetic order is undecided, since the lowest states are too close to rank with confidence. The spins lie 7.8 Å or more apart and hardly couple, so they would be paramagnetic at all but the lowest temperatures."]}, "run_times": {"this_property": ["Our DFT code, r²SCAN+U single point with Bader charges (20 atoms, 72 k-points, spin-polarised): 60 s on 16 vCPUs (Intel Xeon)."]}}